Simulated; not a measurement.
{"formula": "EuGa2Al2", "space_group": "I4/mmm", "property": "electric field gradients and quadrupole couplings", "method": {"name": "r²SCAN", "program": "dft", "known_error": "In our tests on 74 crystals, none a known magnet or with a U, 83 quadrupole couplings lay typically 10% from the measured ones, but small ones can be far off, and in four salts with nearly degenerate d orbitals Fe's Mössbauer splittings were mostly 1.6 to 3 times too large."}, "notes": ["The gradients are for atoms at rest. Vzz is the tensor's principal value of largest size. A coupling is the size of eQVzz/h, for the isotope's tabulated quadrupole moment Q (Stone, IAEA, INDC(NDS)-0833, 2021).", "Spin–orbit coupling is left out, which can move the gradients at and beside Eu. In our tests it moved some heavy elements' by next to nothing, and Bi's in Bi₂Se₃ by over half.", "We haven't compared a gradient at Eu with measurement, so the known error doesn't cover it.", "The gradients are those of the magnetic state, whose order, uneven filling of the orbitals or slight distortion can give a site a gradient or an asymmetry that the structure's symmetry forbids. Where it makes a site's atoms differ, the largest is given. An NQR line leaves out the hyperfine field of that order, which would split it.", "The remaining notes are on the crystal's structure and ground state.", "r²SCAN puts Eu's filled 4f levels too high, which narrows the gap of a compound of divalent Eu or closes it, and its volume can be 5% too small.", "r²SCAN can choose the wrong magnetic order in a metal."], "caution": "Some of these results are doubtful; see the notes after them.", "structure": {"cell": {"a": 4.275, "c": 10.918}, "sites": [["Eu", "2a", 0, 0, 0], ["Ga", "4e", 0, 0, 0.3861], ["Al", "4d", 0, 0.5, 0.25]], "relaxed_in": "r²SCAN", "starting_structure": "a calculated one from the Materials Project"}, "values": {"sites": {"Eu": {"Vzz_1e21_V_per_m2": 3.85, "asymmetry": 0.0, "isotope": "151Eu", "quadrupole_coupling_size_MHz": 84.0, "highest_NQR_line_MHz": 25.2}, "Ga": {"Vzz_1e21_V_per_m2": 0.9, "asymmetry": 0.0, "isotope": "69Ga", "quadrupole_coupling_size_MHz": 3.71, "highest_NQR_line_MHz": 1.85}, "Al": {"Vzz_1e21_V_per_m2": -1.52, "asymmetry": 0.0, "Vzz_axis": "along c", "isotope": "27Al", "quadrupole_coupling_size_MHz": 5.39, "highest_NQR_line_MHz": 1.62}}}, "ground_state": {"method": "r²SCAN", "program": "dft", "energy_above_hull_meV_per_atom": 0, "magnetic_order": "ferromagnetic"}, "notes_on_the_results": {"notes": ["By Löwdin's projections, Al's p orbital along the axis of Vzz holds 0.74 electrons, and the two across it 0.63 each on average. These counts move charge from anions to cations, so they compare only between sites with like neighbours, and to about 0.03 electron. In our tests an imbalance of under 0.2 electron followed the gradient poorly.", "At Eu and Ga, a coarser mesh of k-points may change the gradient by up to a quarter, or by 0.04 × 10²¹ V/m² where it is small."]}, "run_times": {"this_property": ["r²SCAN single point with electric field gradients (5 atoms, 4,000 k-points, spin-polarised): 35 s on 16 vCPUs (AMD EPYC).", "r²SCAN single point with electric field gradients (5 atoms, 1,944 k-points, spin-polarised): 41 s on 4 vCPUs (AMD EPYC).", "r²SCAN single point (5 atoms, 1,024 k-points, spin-polarised): 45 s on 4 vCPUs (AMD EPYC).", "Together these used 15 vCPU-minutes."]}}